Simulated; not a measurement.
{"formula": "LaIrGe", "space_group": "P6_3/mmc", "property": "Bader charges", "method": {"name": "r²SCAN, with Bader's analysis of the density", "program": "our DFT code", "known_error": "In our tests on over 100 crystals, our DFT code's and VASP's mean charges of an element differed by 0.01 e in the median, and by about 0.3 e at most, in perchlorates, where our DFT code's match a calculation with all the electrons."}, "notes": ["A Bader charge is not an oxidation state: in a salt it's usually smaller, and in an alloy it also counts how the atoms share the space.", "Our own script averages the atoms' charges, and gives any maximum of the density on a bond between two like atoms of a non-metal or metalloid to those atoms.", "Electrons between the atoms, as in an electride, count as an atom's unless the density has a maximum there.", "The values leave out spin–orbit coupling."], "caution": "The crystal's structure or ground state is in some doubt; see the notes after the results.", "values": {"mean_charges_e": {"La": 1.6, "Ir": -1.41, "Ge": -0.2}, "mean_basin_volumes_Å3": {"La": 21.5, "Ir": 26.8, "Ge": 19.3}}, "structure": {"cell": {"a": 4.258, "c": 8.607}, "sites": [["La", "2a", 0, 0, 0], ["Ir", "2c", "1/3", "2/3", 0.25], ["Ge", "2d", "1/3", "2/3", 0.75]], "relaxed_in": "r²SCAN", "starting_structure": "a calculated one from the Alexandria database"}, "ground_state": {"method": "r²SCAN", "program": "our DFT code", "energy_above_hull_meV_per_atom": 33, "magnetic_order": "none"}, "notes_on_the_results": {"notes": ["The remaining notes are on the crystal's structure and ground state.", "The crystal lies 33 meV per atom above another structure of this formula, one built by analogy with a form of LaIrSi, in space group P2_13.", "Another structure of this formula, one from the Materials Project in space group I4_1md, lies 26 meV per atom below the crystal."]}, "run_times": {"this_property": ["Our DFT code, r²SCAN single point with Bader charges (6 atoms, 864 k-points): 22 s on 4 vCPUs (Intel Xeon)."]}}